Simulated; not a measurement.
{"series": "Capture at the levels of Si_Hf–Sr_Hf in Hf₀.₅Zr₀.₅O₂ in hafnia's polar orthorhombic form, with Hf and Zr in alternate (001) planes", "what_changes": "the charge", "about": "These values are gathered from the members' own records, and the series may have further members that aren't given here. A pair of members is compared in the methods that have both. The methods disagree on it if two put it in opposite orders, each by more than any stated margin, and it's otherwise too close to tell if one is within that margin. Signs are counted likewise. A percentage is null where the mean size is within the margin. Agreement between methods doesn't show that they're right.", "quantities": [{"quantity": "the level above the valence band, in eV", "methods_and_checks": ["DFT, in supercells of 120 to 224 sites, with the screened hybrid HSE06, r²SCAN with 1/ε∞ of exact exchange (DD-r²SCAN), the middle-range hybrid HISS and plain r²SCAN. Each has its own band edges and its own curves, along the line between the two charges' minima. A small v is a vacancy. HSE06's levels passed their lab check, missing 55 measured ones, mostly in Si, Ge and GaN, by 0.13 eV on average (10% of the gap), while HISS's and r²SCAN's failed it. HSE06's differences within a host missed by 0.14 eV, nearly their own mean size, its only three in oxides were about 0.4 eV too shallow, and no gate oxide or silicon nitride was checked."], "members": [{"member": "(0/-1)", "note": "-1 is never the stable charge. Its own record has further notes.", "HSE06": 1.95, "DD-r²SCAN": 2.12, "HISS": 2.56, "r²SCAN": 0.89}, {"member": "(-1/-2)", "note": "-1 is never the stable charge.", "HSE06": 1.36, "DD-r²SCAN": 1.73, "HISS": 1.83}]}, {"quantity": "the mean of the two charges' relaxation energies, in eV", "methods_and_checks": ["DFT, in supercells of 120 to 224 sites, with the screened hybrid HSE06, r²SCAN with 1/ε∞ of exact exchange (DD-r²SCAN), the middle-range hybrid HISS and plain r²SCAN. Each has its own band edges and its own curves, along the line between the two charges' minima. A small v is a vacancy. These missed their lab check: 20 in HSE06, mostly in GaN, were too large by 0.17 eV on average (53% of their mean), as an offset and not a factor, though changes within a host were good to 28%."], "members": [{"member": "(0/-1)", "note": "-1 is never the stable charge. Its own record has further notes. HSE06's, DD-r²SCAN's, HISS's and r²SCAN's rest on an extended curve. In r²SCAN the relaxation energy of Si_Hf–Sr_Hf(0) is from a calculated point that the curves leave out, where the carrier has partly spread.", "HSE06": 3.35, "DD-r²SCAN": 3.42, "HISS": 3.93}, {"member": "(-1/-2)", "note": "-1 is never the stable charge. r²SCAN's rests on an extended curve.", "HSE06": 1.5, "DD-r²SCAN": 1.55, "HISS": 1.68, "r²SCAN": 1.19}]}, {"quantity": "the classical barrier to capturing an electron, in eV, where the level is in the gap and the curves give one under 2.5", "methods_and_checks": ["DFT, in supercells of 120 to 224 sites, with the screened hybrid HSE06, r²SCAN with 1/ε∞ of exact exchange (DD-r²SCAN), the middle-range hybrid HISS and plain r²SCAN. Each has its own band edges and its own curves, along the line between the two charges' minima. A small v is a vacancy. These missed their lab check: half of 16 in HSE06 were 0.12 to 2.3 eV where the measured activation energy is under 0.09, so a high one doesn't show that the real capture is slow."], "members": [{"member": "(0/-1)", "note": "-1 is never the stable charge. Its own record has further notes. HSE06's and HISS's rest on an extended curve.", "HSE06": 0.01, "HISS": 0.03}, {"member": "(-1/-2)", "note": "-1 is never the stable charge."}]}, {"quantity": "the classical barrier to capturing a hole, in eV, where the level is in the gap and the curves give one under 2.5", "methods_and_checks": ["DFT, in supercells of 120 to 224 sites, with the screened hybrid HSE06, r²SCAN with 1/ε∞ of exact exchange (DD-r²SCAN), the middle-range hybrid HISS and plain r²SCAN. Each has its own band edges and its own curves, along the line between the two charges' minima. A small v is a vacancy. These missed their lab check: half of 16 in HSE06 were 0.12 to 2.3 eV where the measured activation energy is under 0.09, so a high one doesn't show that the real capture is slow."], "members": [{"member": "(0/-1)", "note": "-1 is never the stable charge. Its own record has further notes.", "DD-r²SCAN": 0.08, "HISS": 0.09}, {"member": "(-1/-2)", "note": "-1 is never the stable charge. HSE06's, DD-r²SCAN's, HISS's and r²SCAN's rest on an extended curve.", "HSE06": 0.0, "DD-r²SCAN": 0.04, "HISS": 0.02, "r²SCAN": 0.02}]}]}